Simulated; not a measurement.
{"formula": "CoFeSbO6", "space_group": "P-31c", "property": "band gap and magnetic moments under pressure", "method": {"name": "r²SCAN+U (U = 2.3 eV on Co and 2.5 eV on Fe), from cells of slightly less and more volume with the shape and atoms relaxed, at 0 K", "program": "dft", "known_error": "In our tests of r²SCAN on nine mostly stiff crystals without moments, the gap's dE/d ln V was on average 1.0 eV from the measured one and its dE/dP 7 meV per GPa, though a soft crystal's error per GPa can be many times that, and those tests say nothing of a magnet's slopes."}, "notes": ["The slopes leave out spin–orbit coupling, which can change them.", "The remaining notes are on the crystal's structure and ground state.", "In our tests on oxides, the gap in r²SCAN with a U missed measured ones by 0.5 eV on average, and was about as often too wide as too narrow.", "r²SCAN+U can choose the wrong magnetic order, or give one to a crystal that really has none."], "values": {"gap_slope_with_pressure_meV_per_GPa": -12.6, "gap_slope_with_log_volume_eV": 2.4, "least_direct_gap_slope_with_log_volume_eV": 2.21, "log_moment_slope_with_log_volume": 0.12, "hydrostatic_bulk_modulus_GPa": 191}, "structure": {"cell": {"a": 4.953, "c": 8.68}, "sites": [["Co", "2c", "1/3", "2/3", 0.25], ["Fe", "2b", 0, 0, 0], ["Sb", "2d", "2/3", "1/3", 0.25], ["O", "12i", 0.0165, 0.3528, 0.1306]], "relaxed_in": "r²SCAN+U (U = 2.3 eV on Co and 2.5 eV on Fe)", "starting_structure": "a calculated one from the Alexandria database"}, "ground_state": {"method": "r²SCAN+U", "program": "dft", "energy_above_hull_meV_per_atom": 117, "band_gap_eV": 0.9, "band_gap_with_spin_orbit_eV": 0.89, "magnetic_order": "ferromagnetic"}, "notes_on_the_results": {"notes": ["With 2% less and more volume (steps of 0.02 in ln V), and the shape and atoms relaxed, in the same magnetic order, the pressure changes by +4.00 and −3.64 GPa, which is a bulk modulus of 191 GPa. Each 1% of volume changes a by 0.23% and c by 0.54%.", "The r²SCAN+U gap changes by −48 meV when squeezed and by +48 meV when stretched, so dE/d ln V is 2.40 eV and dE/dP is −12.6 meV per GPa.", "The least direct gap changes by −44 meV when squeezed and by +44 meV when stretched, so its dE/d ln V is 2.21 eV and its dE/dP is −11.6 meV per GPa.", "The integral of the spin density's size, which is 0.68 μB per atom, changes by −0.23% when squeezed and by +0.26% when stretched, so d ln m/d ln V is 0.12. The net moment doesn't change."]}, "run_times": {"this_property": ["r²SCAN+U relaxation in a fixed cell, 5 runs (18 atoms, 320 k-points, spin-polarised): from 15 s (1 step) to 32 s (4 steps) on 16 vCPUs (AMD EPYC), summing to 2.0 min.", "r²SCAN+U single point with band energies, 3 runs (18 atoms, 320 k-points, bands at 26 k-points, spin-polarised): 14 to 15 s each on 16 vCPUs (AMD EPYC), summing to 44 s.", "Together these used 43 vCPU-minutes."]}}